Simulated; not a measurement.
{"formula": "Sc2Co3Ga9", "space_group": "C2/c", "property": "orbital make-up of the electronic states", "method": {"name": "r²SCAN, with Löwdin's projections of the states", "program": "our DFT code", "known_error": "In our tests on 61 crystals, our DFT code and VASP agreed within 0.05 eV on a centre and 1 point on a share nine times in ten, but another choice of orbitals often changes a share by 10 to 60% of itself, and typically moves a centre by 0.1 eV, or by 0.3 for an early metal's d and 0.7 for a metal's p."}, "notes": ["Our DFT code projects the states on free atoms' orbitals, made orthogonal by Löwdin's method, and our own script averages over energy, so counts and shares are approximate.", "A shell's centre is the mean energy of the middle 80% of its filled states, over all its element's atoms, and its marks are the means around their 10% and 90% points. Its count includes its share of the bonds, so a formally empty shell has one too.", "Energies are from the Fermi level, and states are counted down to −12 eV, or −17 for Sc 3d, Ga 4s and Ga 4p. A shell may have gaps between its marks, so its centre is a mean and needn't be a level. Weight in a distant band can pull a mark far out, and the centre too.", "Densities of states are of both spins, and are converged to about 5%, except beside narrow peaks and in dips. Those at the Fermi level are averaged over about 0.1 eV, so beside a steep edge they take in its tail.", "The rest of the states lies in shells that aren't named, such as most elements' outer s, or in no orbital, as between the atoms. Most metals' empty p shells aren't projected on, so their neighbours' counts and shares take in part of that weight.", "The d shell of Sc is wide enough to take in part of the neighbours' states, so its weight in the filled states and at the Fermi level can be too high."], "values": {"filled_shells": {"Sc 3d": {"electrons_per_atom": 2.0, "centre_eV": -2.14, "lower_mark_eV": -6.3, "upper_mark_eV": -0.3}, "Co 3d": {"electrons_per_atom": 8.0, "centre_eV": -1.54, "lower_mark_eV": -3.2, "upper_mark_eV": -0.6}, "Ga 4s": {"electrons_per_atom": 1.0, "centre_eV": -6.75, "lower_mark_eV": -10.5, "upper_mark_eV": -2.7}, "Ga 4p": {"electrons_per_atom": 2.2, "centre_eV": -3.93, "lower_mark_eV": -8.9, "upper_mark_eV": -0.9}}, "states_at_the_fermi_level_per_eV_per_atom": 0.39, "mean_states_per_eV_per_atom_in_ranges_from_the_fermi_level": {"−1.5 to 0 eV": 0.92, "−0.3 to 0 eV": 0.46, "0 to 0.3 eV": 0.27, "0 to 1.5 eV": 0.36}, "shares_at_the_fermi_level_percent": {"Co 3d": 40, "Ga 4p": 30, "Sc 3d": 23, "Ga 4s": 5, "the rest": 3}, "states_at_the_fermi_level_per_eV_per_atom_of_its_element": {"Sc 3d": 0.62, "Co 3d": 0.72, "Ga 4s": 0.028, "Ga 4p": 0.18}}, "structure": {"cell": {"a": 12.433, "b": 7.169, "c": 10.041, "beta": 114.36}, "sites": [["Sc", "8f", 0.1678, 0.0834, 0.2505], ["Co", "4c", 0.25, 0.25, 0], ["Co", "8f", 0.0856, 0.2436, 0.5004], ["Ga", "4e", 0, 0.3628, 0.25], ["Ga", "8f", 0.059, 0.0805, 0.9266], ["Ga", "8f", 0.1057, 0.4151, 0.0644], ["Ga", "8f", 0.1093, 0.3081, 0.7491], ["Ga", "8f", 0.2265, 0.4154, 0.4262]], "relaxed_in": "r²SCAN", "starting_structure": "a calculated one from the Alexandria database"}, "ground_state": {"method": "r²SCAN", "program": "our DFT code", "energy_above_hull_meV_per_atom": 0, "magnetic_order": "none"}, "notes_on_the_results": {"notes": ["Within 1.5 eV of the Fermi level the density of states, per eV and atom and averaged over about 0.1 eV, is highest (1.72) at −1.25 eV. It stays above half of that from −1.78 to −0.73 eV, which reaches beyond those 1.5 eV. Within 1.5 eV of the Fermi level it is lowest (0.073) at +0.70 eV."]}, "run_times": {"this_property": ["Our DFT code, r²SCAN single point with density of states (28 atoms, 7×7×7 k-mesh, 12×12×12 k-mesh for the density of states): 5.4 min on 16 vCPUs (AMD EPYC)."]}}